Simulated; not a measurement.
{"formula": "CuHg2BS4", "space_group": "I-4", "property": "self-trapping of a carrier as a small polaron", "of": {"carrier": "hole"}, "method": {"name": "r²SCAN supercell at one k-point, searched from several distortions in PBEsol, with the carrier's self-interaction avoided by taking its energy from an orbital of the distorted, neutral cell and its forces from a run with a twentieth of it", "program": "VASP 6.6.1, with our DFT code for the permittivities", "known_error": "In 34 cases in oxides and halides, of which only three were free holes, it agreed with measurement on whether a carrier traps itself."}, "notes": ["A starting distortion around a single atom was calculated for Cu and S, and for no other element.", "Only a few of the crystal's bonds and sites were distorted, so a trap elsewhere isn't ruled out.", "The values leave out spin–orbit coupling.", "The remaining notes are on the crystal's structure and ground state.", "r²SCAN puts Cu's and Ag's filled d levels too high, so such a compound's gap is typically 0.6 to 1.1 eV too narrow, and can close."], "values": {"trapping_energy_eV": 0.0}, "structure": {"cell": {"a": 5.493, "c": 10.195}, "sites": [["Cu", "2a", 0, 0, 0], ["Hg", "2b", 0, 0, 0.5], ["Hg", "2c", 0, 0.5, 0.25], ["B", "2d", 0, 0.5, 0.75], ["S", "8g", 0.1786, 0.2794, 0.8638]], "relaxed_in": "r²SCAN", "starting_structure": "a calculated one from the Alexandria database"}, "ground_state": {"method": "r²SCAN", "program": "our DFT code", "energy_above_hull_meV_per_atom": 34, "magnetic_order": "none"}, "notes_on_the_results": {"notes": ["The supercell has 48 atoms, and its images lie 10.1 Å apart. In that cell, at one mean-value k-point, away from Γ, VASP relaxed four starting distortions with PBEsol, in which none bound the hole, and then the likeliest of them with r²SCAN. In r²SCAN, at that k-point, the undistorted cell's highest filled orbital is 55% on Cu, 37% on S and 7% on Hg, counting only what lies within spheres about the atoms.", "No self-trapped hole was found. From the likeliest starting structure it spread too far to count as localised in both functionals, even when the forces that it exerts on the atoms were artificially increased. So the trapping energy is given as 0. A large polaron, wider than the cell, isn't ruled out."]}, "run_times": {"this_property": ["Our DFT code, r²SCAN DFPT permittivity and Born charges with their ground state (8 atoms, 4×4×4 k-mesh): 3.5 min on 4 vCPUs (AMD EPYC 9R14).", "Our DFT code, r²SCAN DFPT Γ-point phonons with their ground state (8 atoms, 4×4×4 k-mesh): 15 min on 4 vCPUs (AMD EPYC 9R45)."]}}